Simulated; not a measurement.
{"formula": "BaVMoO6", "space_group": "C2", "property": "refractive index and optical absorption", "method": {"name": "r²SCAN+U by independent particles, moved to HSE06's gap, without excitons, local fields, phonons or spin–orbit coupling", "program": "dft", "known_error": "We have no test on magnets, and in our tests on 54 other crystals with direct gaps over 1.2 eV, it missed the refractive index measured below the gap by 3% on average."}, "notes": ["The onsets share the error of HSE06's gap. In our tests on seven magnetic oxides of Ti or V, HSE06's gap was 0.9 to 2.2 eV wider than the measured one.", "Coordinates of k are in the reciprocal axes of the conventional cell.", "The remaining notes are on the crystal's structure and ground state.", "r²SCAN+U can choose the wrong magnetic order, or give one to a crystal that really has none.", "A U can give moments to a compound with one d electron that really has none, as it does the metal SrVO₃, and VO₂, whose ions really pair."], "caution": "Some of these results are doubtful; see the notes after them.", "structure": {"cell": {"a": 5.072, "b": 9.17, "c": 5.65, "beta": 92.17}, "sites": [["Ba", "2a", 0, 0, 0], ["V", "2b", 0, 0.3418, 0.5], ["Mo", "2b", 0, 0.6654, 0.5], ["O", "4c", 0.109, 0.5036, 0.3135], ["O", "4c", 0.2091, 0.2042, 0.2986], ["O", "4c", 0.2083, 0.7986, 0.3056]], "relaxed_in": "r²SCAN+U (U = 1 eV on V and 2.7 eV on Mo)", "starting_structure": "a calculated one from the Alexandria database"}, "values": {"refractive_index_at_long_wavelengths": 2.16, "electronic_permittivity": 4.65, "refractive_index_at_589_nm": 2.3, "refractive_index_at_589_nm_by_polarisation": {"at 19° from c": 2.06, "along b": 2.4, "at 21° from a": 2.4}, "birefringence_at_long_wavelengths": 0.255, "birefringence_at_589_nm": 0.34, "abbe_number": null, "onset_of_direct_absorption_at_1_per_μm_eV": 2.65, "onset_above_band_gap_eV": 0.14, "onset_of_direct_absorption_at_10_per_μm_eV": 2.68, "direct_absorption_at_589_nm_per_μm": 0, "efficiency_of_an_ideal_solar_cell_0.5_μm_thick_by_direct_absorption_percent": 9.0}, "ground_state": {"method": "r²SCAN+U", "program": "dft", "energy_above_hull_meV_per_atom": 91, "magnetic_order": "ferromagnetic", "kind_of_order_is_decided_in_this_method": false}, "notes_on_the_results": {"notes": ["Every transition is moved up by 1.44 eV, which makes the least direct gap 2.65 eV, as in HSE06. The band gap in HSE06 is 2.51 eV, and without phonons nothing is absorbed between the two.", "The transition across r²SCAN+U's least direct gap, at a point near k = (0.43, 0.04, 0.11), is weak: its Kane energy 2|p|²/m is 0.10 eV, as a mean over polarisations. No transition at that point up to 3.0 eV higher has a mean Kane energy of 1 eV. But absorption is strong just above that gap, so the transition across the least direct gap doesn't describe the edge.", "Some polarisation reaches 1 per μm at 2.65 eV, and at 2.74 eV all of them do, a spread of 0.09 eV. The first polarisation lies perpendicular to the bc plane and the last at 5° from c, 87° apart.", "Up to 10 eV, the mean ε₂, smoothed by 0.1 eV, has 5 peaks, of which the lowest in energy and the most prominent are 2.9 at 2.8 eV, 5.8 at 6.1 eV, 4.8 at 7.9 eV and 4.4 at 9.1 eV.", "The mean index rises by 0.2797 from 656 to 486 nm, for an Abbe number of 4.6, which doesn't count, since the crystal absorbs at or near those wavelengths.", "Sunlight (AM1.5G) offers 6.0 mA/cm² above the band gap of 2.51 eV, of which a film 500 nm thick on a mirror, with no reflection at its front, absorbs 4.4 by direct transitions. With only the radiative loss of a perfect absorber with that gap, a film's efficiency would be 9.0%. That is as uncertain as the absorption near the edge.", "The shift exceeds the gap that it corrects, so the strength of the absorption near the edge is uncertain. Where that absorption is strong, the index is uncertain too, even at long wavelengths. In a magnet one shift for all transitions is crude, and those within an ion's own shell, which colour many such crystals, are missing.", "The remaining notes are on the crystal's structure and ground state.", "The magnetic order is undecided, since the lowest states are too close to rank with confidence.", "The gap depends on the order: in r²SCAN+U and on the same k-points, another state, with opposed spins and no net moment, has a gap that is 0.07 eV wider."]}, "run_times": {"this_property": ["HSE06 single point with band energies (9 atoms, 4×4×4 k-mesh, bands at 4 k-points, spin-polarised): 34 s on 16 vCPUs (AMD EPYC).", "r²SCAN+U single point with independent-particle optics (9 atoms, 320 k-points, 80-point k-mesh for the optics, 81 bands, k·p interpolation between the k-points, spin-polarised): 32 s on 16 vCPUs (AMD EPYC).", "r²SCAN+U single point with independent-particle optics (9 atoms, 320 k-points, 1 k-point for the optics, 28 empty bands, spin-polarised): 33 s on 16 vCPUs (AMD EPYC).", "Together these used 26 vCPU-minutes."]}}